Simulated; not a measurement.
{"formula": "AuSb2P", "space_group": "Pmm2", "property": "optical response and colour of a metal", "method": {"name": "r²SCAN", "program": "dft", "known_error": "In our tests on 21 metals, its reflectance near 633 nm missed the measured one by 4 percentage points in the median, but by 19 to 28 in copper, TiN and AuAl₂, and in an earlier test by 38 in VN."}, "notes": ["The spectrum is that of independent particles, without local fields or spin–orbit coupling. The free electrons' damping isn't calculated, but taken as 0.1 eV. The transitions between bands are smeared by 0.1 eV, and their lifetimes, which would smooth peaks and dips, are left out.", "A reflectance is a flat surface's at normal incidence, and the colour is that of its mirror reflection in daylight. They and ε are means over polarisations. The film is free-standing and has that mean ε, and the sunlight is AM1.5G. The sphere is far smaller than the wavelength, and a value for a range is a mean over photon energy. The dip is the lowest clear local minimum from 390 to 750 nm, and its place is only rough.", "r²SCAN puts the filled d bands of Au too high, so any transitions from them begin too low, in a true metal by some tenths of an eV.", "The lowest plasmon is taken as the first energy at which ε₁ rises through zero with an ε₂ under 2, or under 5 if that zero is sharp. The strongest peak of energy loss can lie far higher. Over 8 eV ε₁ often grazes zero, so the plasmon can be many eV wide, and another zero could have counted. Its energy hasn't been tested against measurement."], "structure": {"cell": {"a": 3.83, "b": 5.61, "c": 4.29}, "sites": [["Au", "1a", 0, 0, 0], ["Sb", "1b", 0, 0.5, 0.0492], ["Sb", "1c", 0.5, 0, 0.5033], ["P", "1d", 0.5, 0.5, 0.4516]], "relaxed_in": "r²SCAN", "starting_structure": "a calculated one from the Alexandria database"}, "values": {"unscreened_plasma_energy_of_free_electrons_eV": 6.81, "least_unscreened_plasma_energy_over_polarisations_eV": 6.2, "polarisation_of_plasmon_and_onset": "along b", "lowest_plasmon_eV": 15.5, "interband_onset_eV": null, "reflectance_percent": {"450 nm": 74, "550 nm": 66, "633 nm": 68, "650 nm": 68}, "permittivity_at_633_nm": {"ε1": -14, "ε2": 26}, "dip_in_reflectance": {"wavelength_nm": 540, "reflectance_percent": 66}, "interband_ε2": {"0.5 eV": 29, "0.75 eV": 49, "1 eV": 73, "1.25 eV": 44, "1.5 eV": 33, "2 eV": 24, "3 eV": 13, "5 eV": 5.6}, "plasmonic_quality_−ε1/ε2_at_633_nm": 0.53, "colour_CIELAB": {"L*": 85, "a*": 2, "b*": -5, "C*": 6}, "sunlight_absorbed_by_an_opaque_piece_percent": 28, "daylight_through_a_10_nm_film_percent": 17, "width_of_hyperbolic_range_eV": 0.0, "absorption_of_a_small_sphere_in_water_um2_per_um3": {"400 to 700 nm": 9.0, "700 to 1350 nm": 3.4}, "mean_interband_ε2_from_800_to_2500_nm": 49}, "ground_state": {"method": "r²SCAN", "program": "dft", "energy_above_hull_meV_per_atom": 101, "magnetic_order": "none"}, "notes_on_the_results": {"notes": ["The free electrons' plasma energy is 6.81 eV (6.9 along a, 7.3 along b and 6.2 along c). The plasmon is given for light polarised along b, where the crystal conducts best. That polarisation's ε₁ first rises through zero at 0.76 eV, but with an ε₂ of 104 that is too damped to count as a plasmon. The lowest zero that is sharp, or has little loss, is the plasmon at 15.50 eV.", "Up to 8 eV, the mean ε₂ of the transitions between bands has a local peak of 75 at 1.0 eV. For light polarised along b, the ε₂ of the transitions between bands is already over 1 at 0.3 eV, the lowest energy that is looked at, so no onset is given. A clear window, in which it stays under 1 just above the plasmon, is looked for only where the plasmon lies under 5 eV.", "At 633 nm, by axis, ε is −10 + 25i along a, −34 + 27i along b and 2.8 + 26i along c. Depending on the polarisation, it reflects 66% along a, 82% along b and 56% along c, a contrast of 26 points.", "The absorption of a small sphere of it in water has no strong, clear peak between 0.5 and 5 eV, but rises to 96 μm² per μm³ by 5 eV. The sphere's plasmon needs ε₁ near −3.5 and a small ε₂.", "From 1.46 eV to 2.52 eV, ε₁ is negative for one polarisation and positive for another, and that is the widest of several such stretches. But to count as hyperbolic it has to be larger in size than ε₂ in both, and no such range is 0.05 eV wide. Within that stretch it comes nearest at 2.36 eV, where ε is −6.0 + 25i along a, −26 + 17i along b and 9.7 + 27i along c."]}, "run_times": {"this_property": ["r²SCAN single point with independent-particle optics (4 atoms, 648 k-points, 324-point k-mesh for the optics, 56 bands, k·p interpolation between the k-points): 45 s on 4 vCPUs (AMD EPYC)."]}}